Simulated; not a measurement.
{"formula": "La4Mg3In", "space_group": "R-3m", "property": "relaxed structure and formation energy", "method": {"name": "r²SCAN", "program": "dft", "known_error": "On alloys and other crystals with few anions or none in our tests, it missed measured formation enthalpies by 0.05 eV per atom and volumes by 1.5% on average. Its competing phases and elements may have used any of our builds. Put on one zero, their energies agreed within 0.13 meV per atom in nine of ten, but about one magnetic run in fifty ended in another state."}, "notes": ["A learned potential took the relaxation's first steps, and DFT finished it. No distortion of lower symmetry was looked for, except any that an order of spins or orbitals brings, so the crystal may be unstable against one.", "The hull is built from a list of measured and predicted phases of these elements, in the same method. Most of those were relaxed by a learned potential and then loosely by DFT, which in a few left the potential's cell as it was.", "The states at the Fermi level are averaged over about 0.1 eV.", "A label such as La1 counts that element's sites, in the structure's order.", "The formation energy is relative to double hcp La, hcp Mg and tetragonal In.", "Our list of phases has no other structure of this formula, so none was compared."], "structure": {"cell": {"a": 5.609, "c": 27.525}, "sites": [["La", "6c", 0, 0, 0.1252], ["La", "6c", 0, 0, 0.3753], ["Mg", "3a", 0, 0, 0], ["Mg", "6c", 0, 0, 0.2523], ["In", "3b", 0, 0, 0.5]], "relaxed_in": "r²SCAN", "before_relaxation": {"source": "a calculated one from the Alexandria database", "space_group": "R-3m", "cell": {"a": 5.588, "c": 27.422}, "sites": [["La", "6c", 0, 0, 0.125], ["La", "6c", 0, 0, 0.3751], ["Mg", "3a", 0, 0, 0], ["Mg", "6c", 0, 0, 0.2518], ["In", "3b", 0, 0, 0.5]]}}, "values": {"formation_energy_eV_per_atom": -0.264, "energy_above_hull_meV_per_atom": 12, "cohesive_energy_eV_per_atom": 3.17, "band_gap_eV": 0.0, "states_at_fermi_level_per_eV_per_atom": 1.14, "unenhanced_sommerfeld_coefficient_mJ_per_K2_per_mol_of_atoms": 2.69, "density_g_per_cm3": 4.94, "volume_Å3_per_atom": 31.25, "magnetic_order": "none", "dimensions_of_bonding": 3, "is_polar": false, "nearest_neighbours_Å": {"La–Mg": 3.38, "La–In": 3.43}, "neighbours": {"La1": "3 In at 3.43 Å, 5 Mg (1 at 3.45, 3 at 3.46 and 1 at 3.50 Å) and 6 La (3 at 3.96 and 3 at 3.97 Å)", "La2": "7 Mg (1 at 3.38, 3 at 3.41 and 3 at 3.44 Å), 1 In at 3.43 Å and 6 La (3 at 3.97 and 3 at 3.98 Å)", "Mg1": "8 La (6 at 3.44 and 2 at 3.45 Å)", "Mg2": "8 La at 3.38 to 3.50 Å", "In": "8 La at 3.43 Å [cube]"}, "shortest_distances_of_other_pairs_Å": {"Mg–Mg": 3.93}, "lowest_mixture_of_other_formulas": [{"formula": "LaMg2", "space_group": "Fd-3m", "share_of_atoms": 0.525, "formation_energy_eV_per_atom": -0.15, "structure_is_by_analogy": true}, {"formula": "La3In", "space_group": "P6_3/mmc", "share_of_atoms": 0.4, "formation_energy_eV_per_atom": -0.392, "structure_is_by_analogy": true}, {"formula": "LaMgIn", "space_group": "P-62m", "share_of_atoms": 0.075, "formation_energy_eV_per_atom": -0.542, "structure_is_by_analogy": true}], "energy_above_that_mixture_meV_per_atom": 12}, "notes_on_the_results": {"notes": ["The La₃In in the mixture lies 6 meV per atom below a measured form, which is in space group Pm-3m (COD 1538828).", "The relaxed crystal is itself among the listed phases, one from Alexandria.", "No lower state came from starting with parallel or opposed spins."]}, "run_times": {"relaxation_and_ground_state": ["The learned potential PET-MAD, first guess at the structure, which DFT may not use (8 atoms): 12 s on 4 vCPUs (AMD EPYC).", "r²SCAN single point, 8 runs (8 atoms): from 9 s (196 k-points, light settings) to 36 s (196 k-points, spin-polarised, light settings) on 4 vCPUs (AMD EPYC), summing to 2.7 min.", "r²SCAN single point, 4 runs (16 atoms, spin-polarised, light settings): from 10 s (98 k-points) to 21 s (100 k-points) on 16 vCPUs (AMD EPYC), summing to 66 s.", "r²SCAN relaxation (8 atoms, 196 k-points, 5 steps): 10 s on 16 vCPUs (AMD EPYC).", "r²SCAN single point with band energies (8 atoms, 196 k-points, bands at 98 k-points): 13 s on 16 vCPUs (AMD EPYC).", "Together these used 35 vCPU-minutes."]}}